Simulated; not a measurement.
{"material": "amorphous Ta₀.₉Ca₀.₁O₂.₃₅ on SiGe₃", "family": "amorphous insulators on silicon, germanium and other cubic channels", "design": {"channel": "SiGe3", "host": "Ta", "guest": "Ca", "share": 0.1, "nitrogen": 0}, "what": "one periodic stack of amorphous Ta₀.₉Ca₀.₁O₂.₃₅ and SiGe₃(001), with two interfaces", "formula": "Ca4Ta32Ge64O100Si24", "method": "A stack is periodic, with two abrupt interfaces on SiGe₃(001), and has no native oxide, interlayer, hydrogen or fixed charge. The insulator has just enough extra anions to take the electrons of the faces' cut bonds. The channel is an unstrained, ordered cell of eight atoms, and not a random alloy. The insulator was melted and quenched between the faces by the learned potential PET-MAD, with every mass set to 25 u, under restraints that keep the channel whole, its back bonds free of anions, the anions apart and the film unpolarised. Then r²SCAN relaxed it for up to about eight steps at one k-point, with the channel's inner planes held, and lined up the two sides by the potentials at their atoms. The insulator's edges are medians over 6 cells of the glass alone, which PET-MAD quenched and r²SCAN relaxed. They are from PBE0 with 1/ε∞ of exact exchange, in one snapshot of PET-MAD's zero-point and 300 K vibrations. The channel's edges are HSE06's at r²SCAN's lattice, with the valence edge raised as spin–orbit coupling raises r²SCAN's. The code is our DFT code, but for the channel's lattice and spin–orbit shift and the glass's ε∞, which are VASP's.", "check_against_measurements": {"summary": "This method failed its check, against internal photoemission from one group on 12 channels and photoemission from seven groups on silicon. Between channels, a change in the insulator's conduction edge over the channel's valence edge was 0.68 eV off (root mean square), where 0.5 was allowed and predicting no change gives 0.70. A change of insulator was 0.69 eV off for electrons, against 0.64, and 0.87 for holes, against 0.92. Without silica, both were about twice as far off as predicting no change. Against internal photoemission, the conduction edges of insulators other than silica lay 0.5 eV too low on silicon, on average, and 0.5 eV too high on germanium. Barriers for holes were 0.7 eV too high on average, and Al₂O₃'s and HfO₂'s on silicon 0.9 to 2.3 eV too high. Nine of the alloy channels weren't compared, SiGe among them. The channel's gap, which the barrier for electrons subtracts, is unchecked, as are the density, the permittivity and the bonds.", "properties": {}}, "caveats": ["The potential feels no long-range field, and it sets where the ions near the interface end up, and so the interface's dipole. Melting eight pairs again in r²SCAN moved their mean barriers by up to 0.7 eV, and the standard errors leave that out.", "A stack has a gap if r²SCAN gives it over 0.3 eV at its one k-point. The others are averaged in, and the mean is unsound if they are the majority.", "By our own rule, a cell is partly crystallised if its cations' strongest Bragg peak is over half a perfect crystal's. Glassy ones have 0.15 to 0.4 of it, and some lie between.", "The hybrid's gaps of these glasses can miss those of real films by about 2 eV either way. Silica's is 9.9 eV against a measured 8.9 (Afanas'ev and Stesmans, 2000)."], "this_stack": {"electron_barrier_ev": 0.994, "hole_barrier_ev": 3.915, "r2scan_gap_at_one_k_point_ev": 1.183}, "mean_of_all_stacks": {"electron_barrier_ev": 1.217, "hole_barrier_ev": 3.693, "percent_with_a_gap": 100.0}, "partly_crystallised": false, "strongest_bragg_peak_of_the_cations": 0.227, "mean_atom_of_the_channel_faces": {"bonds_to_insulator_anions": 2.125, "bonds_to_insulator_cations": 0.0, "bonds_along_the_face": 0.0, "share_with_under_four_bonds": 0.0}, "largest_force_left_ev_angstrom": 0.232, "quench_ps": 13.8, "structure_from_learned_potential": {"lattice_angstrom": [[11.229, 0.0, 0.0], [0.0, 11.229, 0.0], [0.0, 0.0, 33.641]], "sites_fractional": [["Ge", 0.9891, 0.9679, 0.42], ["Ge", 0.2422, 0.2841, 0.4289], ["Ge", 0.9826, 0.4922, 0.4128], ["Ge", 0.2414, 0.7391, 0.4124], ["Ge", 0.5065, 0.0178, 0.4148], ["Ge", 0.7181, 0.2379, 0.4191], ["Ge", 0.537, 0.5267, 0.4107], ["Ge", 0.752, 0.7659, 0.4176], ["Ge", 0.3529, 0.1329, 0.3789], ["Ge", 0.3782, 0.6219, 0.3729], ["Ge", 0.874, 0.1225, 0.3814], ["Ge", 0.8682, 0.6344, 0.3741], ["Si", 0.1282, 0.3788, 0.3756], ["Si", 0.1276, 0.879, 0.3731], ["Si", 0.6245, 0.3703, 0.372], ["Si", 0.6271, 0.8835, 0.3749], ["Si", 0.2512, 0.0016, 0.3341], ["Si", 0.249, 0.4988, 0.334], ["Si", 0.7524, 0.0036, 0.3353], ["Si", 0.7503, 0.4985, 0.3342], ["Ge", 0.0005, 0.2488, 0.3369], ["Ge", 0.0029, 0.7517, 0.3338], ["Ge", 0.4918, 0.2456, 0.3351], ["Ge", 0.5037, 0.7553, 0.3343], ["Ge", 0.1264, 0.1236, 0.2921], ["Ge", 0.3736, 0.3764, 0.2921], ["Ge", 0.1264, 0.6236, 0.2921], ["Ge", 0.3736, 0.8764, 0.2921], ["Ge", 0.6264, 0.1236, 0.2921], ["Ge", 0.8736, 0.3764, 0.2921], ["Ge", 0.6264, 0.6236, 0.2921], ["Ge", 0.8736, 0.8764, 0.2921], ["Ge", 0.0014, 0.9986, 0.2494], ["Ge", 0.2486, 0.2514, 0.2494], ["Ge", 0.0014, 0.4986, 0.2494], ["Ge", 0.2486, 0.7514, 0.2494], ["Ge", 0.5014, 0.9986, 0.2494], ["Ge", 0.7486, 0.2514, 0.2494], ["Ge", 0.5014, 0.4986, 0.2494], ["Ge", 0.7486, 0.7514, 0.2494], ["Ge", 0.3736, 0.1236, 0.2077], ["Ge", 0.3736, 0.6236, 0.2077], ["Ge", 0.8736, 0.1236, 0.2077], ["Ge", 0.8736, 0.6236, 0.2077], ["Si", 0.1264, 0.3764, 0.2077], ["Si", 0.1264, 0.8764, 0.2077], ["Si", 0.6264, 0.3764, 0.2077], ["Si", 0.6264, 0.8764, 0.2077], ["Si", 0.2486, 0.9986, 0.1669], ["Si", 0.2486, 0.4986, 0.1669], ["Si", 0.7486, 0.9986, 0.1669], ["Si", 0.7486, 0.4986, 0.1669], ["Ge", 0.0014, 0.2514, 0.1669], ["Ge", 0.0014, 0.7514, 0.1669], ["Ge", 0.5014, 0.2514, 0.1669], ["Ge", 0.5014, 0.7514, 0.1669], ["Ge", 0.1264, 0.1236, 0.1252], ["Ge", 0.3736, 0.3764, 0.1252], ["Ge", 0.1264, 0.6236, 0.1252], ["Ge", 0.3736, 0.8764, 0.1252], ["Ge", 0.6264, 0.1236, 0.1252], ["Ge", 0.8736, 0.3764, 0.1252], ["Ge", 0.6264, 0.6236, 0.1252], ["Ge", 0.8736, 0.8764, 0.1252], ["Ge", 0.0014, 0.9993, 0.0806], ["Ge", 0.2502, 0.2497, 0.0821], ["Ge", 0.0038, 0.4973, 0.0833], ["Ge", 0.2485, 0.7525, 0.0846], ["Ge", 0.5068, 0.997, 0.0831], ["Ge", 0.7489, 0.2504, 0.0814], ["Ge", 0.5056, 0.4959, 0.0819], ["Ge", 0.7519, 0.75, 0.081], ["Ge", 0.3778, 0.1214, 0.0429], ["Ge", 0.3759, 0.6264, 0.0453], ["Ge", 0.8749, 0.1252, 0.0387], ["Ge", 0.8764, 0.6172, 0.0409], ["Si", 0.1336, 0.3807, 0.0415], ["Si", 0.1338, 0.8767, 0.0416], ["Si", 0.6293, 0.3771, 0.0383], ["Si", 0.6349, 0.8815, 0.04], ["Si", 0.2805, 0.977, 0.0038], ["Si", 0.2441, 0.5216, 0.0038], ["Si", 0.7266, 0.0298, 0.9983], ["Si", 0.7738, 0.478, 0.999], ["Ge", 0.9869, 0.2779, 0.0013], ["Ge", 0.0345, 0.7206, 0.0045], ["Ge", 0.5093, 0.2347, 0.9975], ["Ge", 0.4833, 0.7696, 0.0049], ["Ta", 0.1355, 0.0964, 0.5025], ["Ta", 0.7861, 0.7192, 0.668], ["Ca", 0.615, 0.0485, 0.7603], ["O", 0.5111, 0.3938, 0.7908], ["Ta", 0.961, 0.6165, 0.6053], ["O", 0.2966, 0.059, 0.5073], ["O", 0.892, 0.8456, 0.523], ["O", 0.6913, 0.5164, 0.8049], ["O", 0.0521, 0.0101, 0.5454], ["O", 0.7789, 0.9013, 0.7477], ["O", 0.0896, 0.4907, 0.7538], ["O", 0.3593, 0.2356, 0.6789], ["O", 0.9476, 0.448, 0.6021], ["Ta", 0.2387, 0.6893, 0.8337], ["Ta", 0.05, 0.8425, 0.5452], ["Ca", 0.5194, 0.17, 0.4965], ["Ta", 0.6662, 0.3878, 0.7631], ["O", 0.8997, 0.3347, 0.5284], ["O", 0.6432, 0.6372, 0.4092], ["O", 0.8749, 0.3829, 0.9857], ["O", 0.0164, 0.9368, 0.7338], ["O", 0.7651, 0.5973, 0.8838], ["Ta", 0.9245, 0.5291, 0.7167], ["O", 0.2372, 0.338, 0.8117], ["Ta", 0.65, 0.6617, 0.9248], ["O", 0.971, 0.406, 0.6864], ["O", 0.0812, 0.7096, 0.5084], ["O", 0.1447, 0.5891, 0.613], ["Ta", 0.5936, 0.9466, 0.6605], ["O", 0.2209, 0.4161, 0.4657], ["O", 0.1399, 0.1959, 0.4564], ["O", 0.1102, 0.4783, 0.5383], ["O", 0.3882, 0.2858, 0.4528], ["O", 0.7134, 0.2927, 0.4715], ["Ta", 0.5804, 0.9163, 0.5723], ["Ta", 0.0848, 0.4135, 0.8041], ["O", 0.6103, 0.1251, 0.4346], ["O", 0.1152, 0.2278, 0.5379], ["O", 0.0598, 0.9823, 0.4679], ["O", 0.6861, 0.2352, 0.7741], ["O", 0.1135, 0.7939, 0.8319], ["O", 0.5868, 0.7811, 0.8848], ["Ta", 0.3316, 0.0946, 0.7071], ["O", 0.1594, 0.0454, 0.8131], ["O", 0.7736, 0.9924, 0.9552], ["O", 0.8499, 0.7346, 0.8147], ["O", 0.5172, 0.7018, 0.9592], ["O", 0.8313, 0.4332, 0.7515], ["Ta", 0.2479, 0.5759, 0.7307], ["O", 0.989, 0.4976, 0.4691], ["O", 0.0523, 0.2363, 0.9559], ["O", 0.4425, 0.2119, 0.8408], ["O", 0.2462, 0.175, 0.9012], ["Ta", 0.4036, 0.1954, 0.8961], ["O", 0.459, 0.8416, 0.5376], ["O", 0.6228, 0.1256, 0.9929], ["O", 0.8567, 0.3913, 0.4257], ["O", 0.7601, 0.7715, 0.9436], ["O", 0.1701, 0.9464, 0.8971], ["O", 0.0175, 0.1057, 0.8804], ["O", 0.3637, 0.8122, 0.8387], ["O", 0.9254, 0.8835, 0.8816], ["O", 0.4617, 0.972, 0.4637], ["O", 0.1753, 0.1427, 0.7348], ["Ta", 0.1091, 0.097, 0.9292], ["O", 0.0022, 0.9942, 0.9572], ["O", 0.2421, 0.9944, 0.6777], ["O", 0.9726, 0.0788, 0.6611], ["O", 0.7565, 0.5438, 0.5019], ["O", 0.1508, 0.5418, 0.8351], ["Ta", 0.0359, 0.3572, 0.5619], ["Ta", 0.3876, 0.4293, 0.489], ["O", 0.8805, 0.8569, 0.6751], ["O", 0.6718, 0.7759, 0.5543], ["O", 0.0337, 0.788, 0.5983], ["Ta", 0.0523, 0.0985, 0.7719], ["O", 0.7094, 0.5432, 0.9627], ["O", 0.0274, 0.2533, 0.7949], ["O", 0.4099, 0.1486, 0.7605], ["O", 0.906, 0.6345, 0.5531], ["O", 0.3229, 0.4798, 0.9653], ["O", 0.3071, 0.575, 0.5081], ["Ta", 0.9092, 0.8345, 0.7706], ["O", 0.3943, 0.4436, 0.6362], ["O", 0.9913, 0.7591, 0.9561], ["O", 0.9563, 0.6379, 0.6655], ["O", 0.9526, 0.691, 0.7447], ["O", 0.4765, 0.9398, 0.6188], ["O", 0.1423, 0.6129, 0.9891], ["O", 0.4013, 0.5671, 0.706], ["Ta", 0.0686, 0.962, 0.8545], ["O", 0.4434, 0.3407, 0.529], ["O", 0.3337, 0.3805, 0.7419], ["Ta", 0.8153, 0.5807, 0.8327], ["O", 0.2073, 0.4484, 0.6842], ["O", 0.4579, 0.031, 0.8929], ["Ta", 0.8932, 0.8794, 0.935], ["O", 0.5778, 0.3814, 0.712], ["Ta", 0.8312, 0.411, 0.4834], ["O", 0.9516, 0.9728, 0.8045], ["Ta", 0.1485, 0.5734, 0.4878], ["O", 0.6977, 0.939, 0.6154], ["Ca", 0.0972, 0.8489, 0.6701], ["Ta", 0.2274, 0.4578, 0.6304], ["O", 0.8836, 0.8596, 0.4302], ["Ta", 0.3801, 0.5122, 0.9125], ["O", 0.5933, 0.0509, 0.5449], ["Ta", 0.8765, 0.0198, 0.6992], ["O", 0.1438, 0.628, 0.4328], ["O", 0.2856, 0.6444, 0.7811], ["O", 0.5163, 0.4997, 0.4625], ["O", 0.302, 0.7889, 0.4587], ["O", 0.1869, 0.6972, 0.7043], ["Ta", 0.4941, 0.8961, 0.8597], ["O", 0.9126, 0.1391, 0.7377], ["O", 0.7094, 0.0499, 0.688], ["O", 0.7232, 0.7582, 0.47], ["O", 0.2209, 0.8569, 0.535], ["O", 0.5731, 0.9516, 0.8175], ["O", 0.4719, 0.2453, 0.9456], ["O", 0.7904, 0.6644, 0.6168], ["Ca", 0.0734, 0.2419, 0.679], ["Ta", 0.4211, 0.4003, 0.6938], ["O", 0.539, 0.5324, 0.9046], ["O", 0.1463, 0.3243, 0.6112], ["O", 0.4812, 0.0071, 0.702], ["Ta", 0.387, 0.2848, 0.7929], ["O", 0.3753, 0.8774, 0.9892], ["O", 0.3586, 0.3732, 0.8873], ["O", 0.6306, 0.7931, 0.6775], ["O", 0.937, 0.4657, 0.8296], ["O", 0.3018, 0.6332, 0.8854], ["Ta", 0.3498, 0.8903, 0.5003], ["O", 0.7636, 0.5914, 0.7026], ["O", 0.232, 0.0578, 0.9687], ["Ta", 0.7834, 0.718, 0.5196]]}, "structure_after_r2scan": {"lattice_angstrom": [[11.229, 0.0, 0.0], [0.0, 11.229, 0.0], [0.0, 0.0, 33.641]], "sites_fractional": [["Ge", 0.9836, 0.9703, 0.4174], ["Ge", 0.2535, 0.2574, 0.4214], ["Ge", 0.9868, 0.4868, 0.4136], ["Ge", 0.237, 0.7434, 0.4101], ["Ge", 0.524, 0.0142, 0.412], ["Ge", 0.7252, 0.2442, 0.4169], ["Ge", 0.5345, 0.5305, 0.4084], ["Ge", 0.7587, 0.7575, 0.4137], ["Ge", 0.3633, 0.1192, 0.3772], ["Ge", 0.3744, 0.6243, 0.3722], ["Ge", 0.8751, 0.1259, 0.3803], ["Ge", 0.8763, 0.6253, 0.3737], ["Si", 0.1341, 0.3772, 0.377], ["Si", 0.1231, 0.8808, 0.3722], ["Si", 0.6251, 0.374, 0.372], ["Si", 0.6363, 0.8795, 0.3728], ["Si", 0.2496, 0.9988, 0.3329], ["Si", 0.2482, 0.4992, 0.3334], ["Si", 0.755, 0.0059, 0.334], ["Si", 0.751, 0.4985, 0.3334], ["Ge", 0.0032, 0.2516, 0.3365], ["Ge", 0.0021, 0.7504, 0.3329], ["Ge", 0.4946, 0.2467, 0.3345], ["Ge", 0.5041, 0.7559, 0.3336], ["Ge", 0.1264, 0.1236, 0.2921], ["Ge", 0.3736, 0.3764, 0.2921], ["Ge", 0.1264, 0.6236, 0.2921], ["Ge", 0.3736, 0.8764, 0.2921], ["Ge", 0.6264, 0.1236, 0.2921], ["Ge", 0.8736, 0.3764, 0.2921], ["Ge", 0.6264, 0.6236, 0.2921], ["Ge", 0.8736, 0.8764, 0.2921], ["Ge", 0.0014, 0.9986, 0.2494], ["Ge", 0.2486, 0.2514, 0.2494], ["Ge", 0.0014, 0.4986, 0.2494], ["Ge", 0.2486, 0.7514, 0.2494], ["Ge", 0.5014, 0.9986, 0.2494], ["Ge", 0.7486, 0.2514, 0.2494], ["Ge", 0.5014, 0.4986, 0.2494], ["Ge", 0.7486, 0.7514, 0.2494], ["Ge", 0.3736, 0.1236, 0.2077], ["Ge", 0.3736, 0.6236, 0.2077], ["Ge", 0.8736, 0.1236, 0.2077], ["Ge", 0.8736, 0.6236, 0.2077], ["Si", 0.1264, 0.3764, 0.2077], ["Si", 0.1264, 0.8764, 0.2077], ["Si", 0.6264, 0.3764, 0.2077], ["Si", 0.6264, 0.8764, 0.2077], ["Si", 0.2486, 0.9986, 0.1669], ["Si", 0.2486, 0.4986, 0.1669], ["Si", 0.7486, 0.9986, 0.1669], ["Si", 0.7486, 0.4986, 0.1669], ["Ge", 0.0014, 0.2514, 0.1669], ["Ge", 0.0014, 0.7514, 0.1669], ["Ge", 0.5014, 0.2514, 0.1669], ["Ge", 0.5014, 0.7514, 0.1669], ["Ge", 0.1264, 0.1236, 0.1252], ["Ge", 0.3736, 0.3764, 0.1252], ["Ge", 0.1264, 0.6236, 0.1252], ["Ge", 0.3736, 0.8764, 0.1252], ["Ge", 0.6264, 0.1236, 0.1252], ["Ge", 0.8736, 0.3764, 0.1252], ["Ge", 0.6264, 0.6236, 0.1252], ["Ge", 0.8736, 0.8764, 0.1252], ["Ge", 0.0001, 0.9989, 0.0811], ["Ge", 0.2489, 0.2498, 0.0825], ["Ge", 0.0015, 0.4982, 0.0832], ["Ge", 0.247, 0.7527, 0.085], ["Ge", 0.504, 0.9985, 0.0832], ["Ge", 0.7473, 0.25, 0.0815], ["Ge", 0.5042, 0.4965, 0.0825], ["Ge", 0.7505, 0.7505, 0.0811], ["Ge", 0.3707, 0.1181, 0.0421], ["Ge", 0.3717, 0.6242, 0.0456], ["Ge", 0.871, 0.1216, 0.0383], ["Ge", 0.8713, 0.6155, 0.0399], ["Si", 0.1294, 0.3781, 0.0414], ["Si", 0.1294, 0.8735, 0.0413], ["Si", 0.6238, 0.3752, 0.0383], ["Si", 0.6294, 0.8802, 0.0398], ["Si", 0.2743, 0.972, 0.0029], ["Si", 0.2384, 0.5201, 0.0045], ["Si", 0.7196, 0.0279, 0.9986], ["Si", 0.7694, 0.4723, 0.999], ["Ge", 0.9819, 0.2757, 0.0018], ["Ge", 0.0313, 0.717, 0.0044], ["Ge", 0.5055, 0.2299, 0.9986], ["Ge", 0.4761, 0.769, 0.0058], ["Ta", 0.1435, 0.0897, 0.5005], ["Ta", 0.7616, 0.7586, 0.6466], ["Ca", 0.5887, 0.0515, 0.7661], ["O", 0.4775, 0.391, 0.7914], ["Ta", 0.9607, 0.622, 0.597], ["O", 0.3201, 0.0809, 0.4936], ["O", 0.8744, 0.8433, 0.5215], ["O", 0.6609, 0.5004, 0.8117], ["O", 0.0249, 0.0285, 0.5412], ["O", 0.7455, 0.9224, 0.744], ["O", 0.0865, 0.4683, 0.7597], ["O", 0.3325, 0.222, 0.6791], ["O", 0.9517, 0.4546, 0.5974], ["Ta", 0.2232, 0.68, 0.837], ["Ta", 0.0333, 0.8607, 0.5381], ["Ca", 0.5243, 0.1795, 0.4932], ["Ta", 0.632, 0.3901, 0.7655], ["O", 0.9096, 0.3269, 0.5266], ["O", 0.6246, 0.6546, 0.4051], ["O", 0.8708, 0.3788, 0.9846], ["O", 0.9851, 0.9419, 0.7306], ["O", 0.7575, 0.6081, 0.8824], ["Ta", 0.8597, 0.5661, 0.7056], ["O", 0.215, 0.3173, 0.8163], ["Ta", 0.6407, 0.654, 0.9266], ["O", 0.9388, 0.4396, 0.6862], ["O", 0.1016, 0.7271, 0.5088], ["O", 0.1385, 0.6008, 0.6159], ["Ta", 0.5736, 0.9627, 0.6611], ["O", 0.2155, 0.4246, 0.4669], ["O", 0.148, 0.1912, 0.4539], ["O", 0.1199, 0.4802, 0.5391], ["O", 0.3897, 0.2996, 0.446], ["O", 0.7186, 0.2913, 0.4701], ["Ta", 0.5712, 0.9155, 0.5676], ["Ta", 0.0655, 0.4039, 0.8093], ["O", 0.6126, 0.1331, 0.4313], ["O", 0.1357, 0.2287, 0.5351], ["O", 0.0462, 0.9901, 0.4658], ["O", 0.671, 0.2399, 0.7749], ["O", 0.0957, 0.7811, 0.8337], ["O", 0.5745, 0.7779, 0.8873], ["Ta", 0.3063, 0.0861, 0.71], ["O", 0.1349, 0.0295, 0.811], ["O", 0.7652, 0.9845, 0.9557], ["O", 0.8103, 0.731, 0.8054], ["O", 0.5094, 0.6926, 0.9607], ["O", 0.7673, 0.4797, 0.744], ["Ta", 0.2257, 0.5595, 0.7356], ["O", 0.9834, 0.5062, 0.4691], ["O", 0.0445, 0.2313, 0.9554], ["O", 0.432, 0.2023, 0.8409], ["O", 0.2326, 0.1683, 0.8994], ["Ta", 0.3907, 0.1894, 0.8972], ["O", 0.4287, 0.8613, 0.541], ["O", 0.6223, 0.1281, 0.9892], ["O", 0.8605, 0.3874, 0.4263], ["O", 0.7502, 0.7632, 0.9467], ["O", 0.1556, 0.9361, 0.8957], ["O", 0.0043, 0.0972, 0.8798], ["O", 0.3469, 0.803, 0.8411], ["O", 0.9069, 0.874, 0.881], ["O", 0.4905, 0.9614, 0.4618], ["O", 0.1514, 0.1383, 0.7359], ["Ta", 0.097, 0.0916, 0.9295], ["O", 0.9903, 0.9893, 0.9563], ["O", 0.2295, 0.968, 0.6849], ["O", 0.9581, 0.1126, 0.6591], ["O", 0.7449, 0.5292, 0.5064], ["O", 0.1349, 0.5297, 0.8392], ["Ta", 0.0469, 0.351, 0.5591], ["Ta", 0.3826, 0.4337, 0.4851], ["O", 0.8658, 0.8777, 0.6677], ["O", 0.644, 0.7751, 0.5438], ["O", 0.0299, 0.7962, 0.5898], ["Ta", 0.0269, 0.0935, 0.7726], ["O", 0.7051, 0.5319, 0.9612], ["O", 0.0024, 0.2429, 0.7972], ["O", 0.3831, 0.1327, 0.7632], ["O", 0.9198, 0.6286, 0.5429], ["O", 0.3189, 0.4735, 0.9668], ["O", 0.3131, 0.5885, 0.5044], ["Ta", 0.8698, 0.8441, 0.7661], ["O", 0.3752, 0.4386, 0.6383], ["O", 0.9839, 0.7557, 0.9559], ["O", 0.928, 0.6675, 0.6545], ["O", 0.9171, 0.7034, 0.7357], ["O", 0.4803, 0.9761, 0.6149], ["O", 0.1402, 0.6121, 0.9874], ["O", 0.3766, 0.552, 0.7095], ["Ta", 0.0497, 0.9506, 0.8553], ["O", 0.4373, 0.3415, 0.5246], ["O", 0.3059, 0.3625, 0.7434], ["Ta", 0.7899, 0.5811, 0.8306], ["O", 0.1848, 0.4355, 0.6849], ["O", 0.4422, 0.024, 0.8938], ["Ta", 0.8807, 0.8709, 0.9353], ["O", 0.5486, 0.3684, 0.7135], ["Ta", 0.8338, 0.4093, 0.4846], ["O", 0.9238, 0.966, 0.8028], ["Ta", 0.1533, 0.5788, 0.488], ["O", 0.6872, 0.8914, 0.6133], ["Ca", 0.0755, 0.8252, 0.6728], ["Ta", 0.2101, 0.4602, 0.6313], ["O", 0.8826, 0.858, 0.4277], ["Ta", 0.3736, 0.5045, 0.914], ["O", 0.6052, 0.0461, 0.5406], ["Ta", 0.8629, 0.0375, 0.6933], ["O", 0.1425, 0.6351, 0.4333], ["O", 0.269, 0.6337, 0.7844], ["O", 0.5145, 0.5045, 0.46], ["O", 0.3015, 0.8099, 0.4537], ["O", 0.1571, 0.6769, 0.709], ["Ta", 0.4781, 0.8874, 0.862], ["O", 0.8958, 0.1493, 0.735], ["O", 0.6999, 0.068, 0.6756], ["O", 0.7394, 0.7317, 0.4666], ["O", 0.2006, 0.925, 0.5204], ["O", 0.5564, 0.9425, 0.8195], ["O", 0.4566, 0.2382, 0.9468], ["O", 0.7881, 0.6778, 0.5986], ["Ca", 0.0386, 0.2741, 0.6899], ["Ta", 0.3937, 0.3868, 0.6948], ["O", 0.5316, 0.5286, 0.9037], ["O", 0.1396, 0.3247, 0.6103], ["O", 0.4693, 0.0123, 0.7033], ["Ta", 0.3612, 0.2722, 0.7955], ["O", 0.3707, 0.8753, 0.9871], ["O", 0.352, 0.3669, 0.8875], ["O", 0.6102, 0.8104, 0.6764], ["O", 0.9117, 0.4679, 0.826], ["O", 0.2886, 0.6232, 0.888], ["Ta", 0.3573, 0.9115, 0.4934], ["O", 0.7225, 0.6186, 0.6789], ["O", 0.2227, 0.0487, 0.9667], ["Ta", 0.7742, 0.7051, 0.5186]]}, "definitions": "The barrier for holes is the channel's valence edge less the insulator's, and that for electrons is the insulator's conduction edge less the channel's. By our own rule, the glass's valence edge passes over one filled level for every 20 anions, which in oxides usually puts it 0.2 to 0.7 eV under the highest, and with nitrogen can put it further. Its conduction edge passes over up to as many empty levels that are spread over fewer than ten atoms.", "run_times": ["r²SCAN and HSE06 on the channel's crystal in our DFT code (8 atoms): 227 s on 16 vCPUs (AMD EPYC).", "melt, quench and vibrations of the glass with PET-MAD, 6 runs (97 atoms): 1,862 to 2,019 s each on 4 vCPUs (AMD EPYC).", "r²SCAN relaxation of the glass in our DFT code, 6 runs (97 atoms): 222 to 972 s each on 16 vCPUs (Intel Xeon).", "levels of the glass in our DFT code, once with HSE06 and twice with dielectric-dependent PBE0, 6 runs (97 atoms): 283 to 725 s each on 16 vCPUs (Intel Xeon).", "melt and quench of the insulator on the channel with PET-MAD, 10 runs (224 atoms): 659 to 1,259 s each on 16 vCPUs (AMD EPYC, Intel Xeon).", "r²SCAN relaxation of the stack in our DFT code, 10 runs (224 atoms): 256 to 827 s each on 16 vCPUs (AMD EPYC, Intel Xeon)."]}